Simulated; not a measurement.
{"formula": "MgS2O7", "space_group": "P-1", "property": "electronic permittivity and Born charges", "method": {"name": "HSE06 perturbation theory, with the ions held, on the structure from r²SCAN", "program": "dft", "known_error": "In our tests of HSE06 on 19 crystals without moments, the electronic permittivity was typically 2% from the measured one, and at worst 35% too low."}, "notes": ["The indices and the reflectance, at normal incidence, hold well below the gap and above the vibrations, and the polarisability is by Clausius and Mossotti's relation. A single permittivity is a mean over directions, and the single index and the reflectance follow from the mean electronic permittivity. The principal indices are listed lowest first, and the birefringence is their spread.", "Tensors have x along a and y in the plane of a and b, and a Born tensor is that of the atom at its site's listed position, with a row for each direction of the field. An element's sites are numbered in the structure's order.", "The structure's stability wasn't tested in HSE06.", "The remaining notes are on the crystal's structure and ground state.", "The gap in r²SCAN is typically 20 to 30% too narrow, by our tests."], "values": {"electronic_permittivity": 2.2, "refractive_index": 1.48, "principal_refractive_indices": [1.466, 1.479, 1.502], "birefringence": 0.036, "reflectance_below_the_gap": 0.038, "electronic_polarisability_Å3_per_formula_unit": 9.19, "electronic_permittivity_tensor": [[2.2, 0.03, 0], [0.03, 2.23, 0.03], [0, 0.03, 2.17]], "born_charges_e": [{"site": "Mg1", "mean": 2.5, "tensor": [[2.5, 0.13, -0.28], [-0.22, 2.79, -0.01], [0.34, 0.08, 2.19]]}, {"site": "Mg2", "mean": 2.29, "tensor": [[2.65, -0.13, 0.12], [-0.15, 1.57, -0.01], [-0.36, 0.04, 2.65]]}, {"site": "S1", "mean": 3.45, "tensor": [[3.37, -0.04, 0.12], [0.4, 3.6, 0.13], [0.03, -0.4, 3.38]]}, {"site": "S2", "mean": 3.42, "tensor": [[3.42, 0.24, -0.08], [0.04, 3.65, 0.23], [-0.1, 0.64, 3.18]]}, {"site": "O1", "mean": -1.36, "tensor": [[-0.85, -0.07, 0.04], [-0.06, -1.9, 0.76], [0, 0.71, -1.33]]}, {"site": "O2", "mean": -1.25, "tensor": [[-1.41, -0.07, 0.49], [-0.03, -0.88, -0.04], [0.61, 0.08, -1.47]]}, {"site": "O3", "mean": -1.29, "tensor": [[-1.64, 0.43, 0.26], [0.65, -1.29, -0.22], [0.26, -0.29, -0.93]]}, {"site": "O4", "mean": -1.47, "tensor": [[-0.98, -0.65, -0.17], [-0.64, -2.4, -0.35], [-0.17, -0.4, -1.03]]}, {"site": "O5", "mean": -1.29, "tensor": [[-1.86, 0.45, -0.47], [0.22, -0.88, 0.1], [-0.47, 0.27, -1.14]]}, {"site": "O6", "mean": -1.35, "tensor": [[-1.58, -0.37, -0.57], [-0.45, -1.15, -0.42], [-0.57, -0.35, -1.32]]}, {"site": "O7", "mean": -1.25, "tensor": [[-1.06, 0.08, 0.46], [0.06, -0.93, -0.17], [0.43, -0.3, -1.76]]}]}, "structure": {"cell": {"a": 4.911, "b": 6.982, "c": 8.237, "alpha": 92.44, "beta": 94.7, "gamma": 105.99}, "sites": [["Mg", "1a", 0, 0, 0], ["Mg", "1h", 0.5, 0.5, 0.5], ["S", "2i", 0.0043, 0.643, 0.2662], ["S", "2i", 0.3685, 0.7505, 0.811], ["O", "2i", 0.0884, 0.8077, 0.1646], ["O", "2i", 0.1578, 0.3212, 0.6025], ["O", "2i", 0.1584, 0.8591, 0.8199], ["O", "2i", 0.2169, 0.5243, 0.8622], ["O", "2i", 0.2328, 0.558, 0.3148], ["O", "2i", 0.3974, 0.1893, 0.063], ["O", "2i", 0.4467, 0.7294, 0.647]], "relaxed_in": "r²SCAN", "starting_structure": "a calculated one from the Materials Project"}, "ground_state": {"method": "r²SCAN", "program": "dft", "energy_above_hull_meV_per_atom": 0, "magnetic_order": "none"}, "run_times": {"this_property": ["HSE06 single point (20 atoms, 12 k-points): 39 s on 16 vCPUs (AMD EPYC).", "HSE06 DFPT permittivity and Born charges with their ground state (20 atoms, 12 k-points): 3.0 min on 16 vCPUs (AMD EPYC).", "Together these used 58 vCPU-minutes."]}}